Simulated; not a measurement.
{"formula": "Li3N", "space_group": "P6/mmm", "property": "the gap, split-off energies, and Rashba and valley splittings of an insulator", "method": {"name": "a study of the band edges with spin–orbit coupling, starting from the crystal as relaxed in r²SCAN", "program": "dft", "settings": {"functional": "r2SCAN"}, "run_in": "r²SCAN with spin–orbit coupling", "as_run": ["The DFT code calculated the crystal again in r²SCAN with spin–orbit coupling, self-consistently and with no atom moved."], "in_general": "The DFT code finds the band edges self-consistently with spin–orbit coupling, on the ground state's structure. A Rashba or other linear coefficient is half the slope at which the spins' branches part, from where time reversal joins them. In r²SCAN, split-off energies lie typically 5% under the measurements in Carrier and Wei (arXiv:cond-mat/0403409). One giant Rashba splitting matches Sakano's photoemission (arXiv:1205.3005). The gaps are too narrow. The DFT code gives the levels and spins. Our own scripts take their differences and slopes, and take the crystal field out of a split-off energy by Hopfield's model."}, "notes": ["The DFT code calculated the crystal again in r²SCAN with spin–orbit coupling, self-consistently and with no atom moved.", "The crystal has an inversion, which with time reversal keeps every level twofold, so no band's spins are split."], "structure": {"cell": {"a": 3.61, "c": 3.856}, "sites": [["Li", "1a", 0, 0, 0], ["Li", "2d", "1/3", "2/3", 0.5], ["N", "1b", 0, 0, 0.5]], "relaxed_in": "r²SCAN", "starting_structure": "a measured one from the Crystallography Open Database"}, "values": {"band_gap_with_spin–orbit_coupling_in_r²SCAN_in_eV": 1.48, "split-off_energy_of_the_valence_edge_in_r²SCAN_in_eV": null, "spin_splitting_at_the_valence_edge_in_r²SCAN_in_meV": 0, "linear_coefficient_of_the_valence_edge's_spin_splitting_in_r²SCAN_in_eV_Å": 0, "share_of_Rashba's_pattern_in_the_valence_edge's_spins_in_r²SCAN_in_%": 0, "share_of_the_valence_edge's_spins_on_one_axis_in_r²SCAN_in_%": null, "overall_share_of_the_valence_edge's_spins_on_one_axis_in_r²SCAN_in_%": null, "split-off_energy_of_the_conduction_edge_in_r²SCAN_in_eV": null, "spin_splitting_at_the_conduction_edge_in_r²SCAN_in_meV": 0, "linear_coefficient_of_the_conduction_edge's_spin_splitting_in_r²SCAN_in_eV_Å": 0, "share_of_Rashba's_pattern_in_the_conduction_edge's_spins_in_r²SCAN_in_%": 0, "share_of_the_conduction_edge's_spins_on_one_axis_in_r²SCAN_in_%": null, "overall_share_of_the_conduction_edge's_spins_on_one_axis_in_r²SCAN_in_%": null, "valley_splitting_of_the_valence_edge_in_r²SCAN_in_meV": 0}, "notes_on_the_results": {"notes": ["Band gap with the coupling: 1.48 eV, indirect, from A to Γ, against 1.48 eV without it.", "Without the coupling, neither edge is a threefold level that lies clear of the other bands, so no split-off energy is given."]}, "run_times": {"this_calculation": ["r²SCAN+SOC single point with band energies (4 atoms, 294 k-points, with a search for the band edges over many further k-points): 13 s on 4 vCPUs (AMD EPYC)."]}}